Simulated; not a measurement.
{"formula": "HfTa2Nb2", "space_group": "R-3m", "property": "electric field gradients and quadrupole couplings", "method": {"name": "r²SCAN", "program": "dft", "known_error": "In our tests on 74 crystals, 83 quadrupole couplings of various elements lay typically 10% from the measured ones, and within 25% four times in five, though small ones can be far off."}, "notes": ["The gradients are for atoms at rest. Vzz is the tensor's principal value of largest size. A coupling is the size of eQVzz/h, for the isotope's tabulated quadrupole moment Q (Stone, IAEA, INDC(NDS)-0833, 2021).", "Spin–orbit coupling is left out, which can move the gradients at and beside Hf and Ta. In our tests it moved some heavy elements' by next to nothing, and Bi's in Bi₂Se₃ by over half."], "caution": "Some of these results are doubtful; see the notes after them.", "values": {"sites": {"Hf": {"Vzz_1e21_V_per_m2": -7.34, "asymmetry": 0.0, "isotope": "177Hf", "quadrupole_coupling_size_MHz": 598, "highest_NQR_line_MHz": 128}, "Ta": {"Vzz_1e21_V_per_m2": 6.08, "asymmetry": 0.0, "isotope": "181Ta", "quadrupole_coupling_size_MHz": 466, "highest_NQR_line_MHz": 99.9}, "Nb": {"Vzz_1e21_V_per_m2": 1.51, "asymmetry": 0.0, "Vzz_axis": "along c (along its bonds to Nb and Ta)", "isotope": "93Nb", "quadrupole_coupling_size_MHz": 11.7, "highest_NQR_line_MHz": 1.94}}}, "structure": {"cell": {"a": 4.745, "c": 14.414}, "sites": [["Hf", "3a", 0, 0, 0], ["Ta", "6c", 0, 0, 0.205], ["Nb", "6c", 0, 0, 0.4072]], "relaxed_in": "r²SCAN", "starting_structure": "a calculated one from the Alexandria database"}, "ground_state": {"method": "r²SCAN", "program": "dft", "energy_above_hull_meV_per_atom": 47, "magnetic_order": "none"}, "notes_on_the_results": {"notes": ["By Löwdin's projections, Nb's d orbitals hold 4.49 electrons, and dxy + dx²−y² − (dxz + dyz)/2 − dz² is −0.05, with z along the axis of Vzz. These counts move charge from anions to cations, so they compare only between sites with like neighbours, and to about 0.03 electron. A positive imbalance makes Vzz more positive, but uneven p orbitals, which aren't counted, often outweigh it.", "At Hf and Ta, a coarser mesh of k-points may change the gradient by up to a quarter, or by 0.04 × 10²¹ V/m² where it is small."]}, "run_times": {"this_property": ["r²SCAN single point with electric field gradients (5 atoms, 17×17×17 k-mesh): 14 s on 16 vCPUs (AMD EPYC).", "r²SCAN single point with electric field gradients (5 atoms, 2,646 k-points): 26 s on 4 vCPUs (AMD EPYC).", "r²SCAN single point (5 atoms, 11×11×11 k-mesh): 20 s on 4 vCPUs (AMD EPYC).", "Together these used 6.8 vCPU-minutes."]}}